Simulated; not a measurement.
{"formula": "ZrBi4", "space_group": "I-42m", "property": "plasma frequency and Fermi velocity", "method": {"name": "r²SCAN+rVV10", "program": "The DFT code and BoltzTraP2 26.3.1", "known_error": "In our tests on 28 metals, its plasma frequencies missed the measured ones by 13% in the median and were mostly too high, most of all in the magnets Fe and FeSn, at 1.7 and 2.6 times the measured."}, "notes": ["BoltzTraP2 interpolated the bands from 138 irreducible k-points. The sums over the Fermi surface are at 300 K, without spin–orbit coupling. The plasma frequency is Drude's, unscreened. All electrons are taken to have one mean free path λ, which isn't calculated. Correlations that make electrons heavier are left out."], "values": {"plasma_frequency_eV": 3.79, "rms_fermi_velocity_1e5_m_per_s": 5.59, "resistivity_times_mean_free_path_1e-16_ohm_m2": 20.4, "lowest_plasma_frequency_eV": 3.51, "highest_plasma_frequency_eV": 4.29, "resistivity_times_mean_free_path_along_best_axis_1e-16_ohm_m2": 17.8, "resistivity_times_mean_free_path_along_worst_axis_1e-16_ohm_m2": 22.1}, "structure": {"cell": {"a": 6.516, "c": 7.089}, "sites": [["Zr", "2a", 0, 0, 0], ["Bi", "8i", 0.1912, 0.1912, 0.3555]], "relaxed_in": "r²SCAN+rVV10", "starting_structure": "a calculated one from the Alexandria database"}, "ground_state": {"method": "r²SCAN+rVV10", "program": "dft", "energy_above_hull_meV_per_atom": 116, "magnetic_order": "none"}, "notes_on_the_results": {"notes": ["The plasma frequency is 3.51 eV in the ab plane and 4.29 along c, with a root mean square of 3.79. On their own k-mesh, these sums have 0.53 states per eV and atom at the Fermi level.", "The resistivity times λ is 22.1 × 10⁻¹⁶ Ω m² in the ab plane and 17.8 along c, with a harmonic mean of 20.4."]}, "run_times": {"this_property": ["r²SCAN+rVV10 single point with band energies, 2 runs (5 atoms, 7×7×7 k-mesh): 20 s (bands at 59 k-points) and 33 s (bands at 138 k-points) on 4 vCPUs (Intel Xeon).", "r²SCAN+rVV10 single point with band energies (5 atoms, 7×7×7 k-mesh, bands at 320 k-points): 20 s on 16 vCPUs (Intel Xeon).", "BoltzTraP2, band interpolation and Boltzmann transport, 2 runs (5 atoms, 4 bands): 6 s (59 irreducible k-points) and 7 s (138 irreducible k-points) on 4 vCPUs (AMD EPYC).", "Together these used 9.7 vCPU-minutes."]}}